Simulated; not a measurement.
{"series": "A free film of ZrO2, 6 layers of cations thick, with 4 in each, at its crystal's own lattice, doped with 1 × (1 N for O and 1 F for O) in the cell", "what_changes": "the phase and its face", "about": "These values are gathered from the members' own records, and the series may have further members that aren't given here. A pair of members is compared in the methods that have both. The methods disagree on it if two put it in opposite orders, each by more than any stated margin, and it's otherwise too close to tell if one is within that margin. Signs are counted likewise. A percentage is null where the mean size is within the margin. Agreement between methods doesn't show that they're right.", "quantities": [{"quantity": "the segregation energy from the middle to the top layer, in eV for each atom of the first-named dopant", "methods_and_checks": ["Single points, in VASP unless another code is named, on r²SCAN+rVV10 structures that the learned potential PET-MAD searched, at 0 K with static nuclei. One-shot HSE06 is HSE06's energy and levels on r²SCAN+rVV10's orbitals, without self-consistency. Each member is in the lowest form that was found to keep its phase and its dopants' depth, and their sites in those needn't be alike. r²SCAN+rVV10's segregation energies, against 4 estimated from annealed surfaces (Y in ZrO2 and Al2O3, Ca in MgO and Mg in Al2O3): 143% off on average (our mark is 50%), and 3 are too large in size; 4 of 4 have the right sign. This missed our marks. Their trends across dopants, and the solution energies, are unchecked. A search with twice the effort, from another seed, found a lower form, by over 0.05 eV a cell, in 3 of 35 of the dopants' depths that keep their phase. The largest gain was 1.05 eV a cell, or 70% of their mean solution energy."], "members": [{"member": "monoclinic (P2₁/c), (-111)", "r²SCAN+rVV10": -0.707, "r²SCAN": -0.684, "PBEsol": -0.674, "LDA": -0.654, "one-shot HSE06": -0.691}, {"member": "monoclinic (P2₁/c), (001)", "note": "Its record lists doubts.", "r²SCAN+rVV10": -0.805, "r²SCAN": -0.791, "PBEsol": -0.785, "LDA": -0.778, "one-shot HSE06": -0.84}, {"member": "polar orthorhombic (Pca2₁), (001), with 2 × (OH⁻ added on the polarisation's positive face and H⁺ added on its negative one)", "note": "Its record lists doubts. Its top is the polarisation's negative face.", "r²SCAN+rVV10": -1.58, "r²SCAN": -1.546, "PBEsol": -1.501, "LDA": -1.548, "one-shot HSE06": -1.477}, {"member": "polar orthorhombic (Pca2₁), (100)", "note": "Its record lists doubts.", "r²SCAN+rVV10": -0.812, "r²SCAN": -0.79, "PBEsol": -0.825, "LDA": -0.856, "one-shot HSE06": -0.875}, {"member": "tetragonal (P4₂/nmc), (101)", "r²SCAN+rVV10": -0.891, "r²SCAN": -0.873, "PBEsol": -0.91, "LDA": -0.919, "one-shot HSE06": -0.954}], "agreement": {"margin": 0.03, "all methods": {"on_each_member's_sign": {"agree": 5, "disagree": 0}, "on_each_pair's_order": {"agree": 9, "disagree": 0, "too_close_to_tell": 1}}, "r²SCAN against r²SCAN+rVV10": {"on_each_member's_sign": {"agree": 5, "disagree": 0}, "on_each_pair's_order": {"agree": 9, "disagree": 0, "too_close_to_tell": 1}, "mean_difference": 0.0222, "mean_absolute_difference_as_percent_of_the_mean_size": 2.3, "mean_absolute_difference_in_changes_between_members_as_percent_of_their_mean_size": 2.5}, "PBEsol against r²SCAN+rVV10": {"on_each_member's_sign": {"agree": 5, "disagree": 0}, "on_each_pair's_order": {"agree": 9, "disagree": 0, "too_close_to_tell": 1}, "mean_difference": 0.02, "mean_absolute_difference_as_percent_of_the_mean_size": 3.4, "mean_absolute_difference_in_changes_between_members_as_percent_of_their_mean_size": 13.2}, "LDA against r²SCAN+rVV10": {"on_each_member's_sign": {"agree": 5, "disagree": 0}, "on_each_pair's_order": {"agree": 9, "disagree": 0, "too_close_to_tell": 1}, "mean_difference": 0.008, "mean_absolute_difference_as_percent_of_the_mean_size": 3.8, "mean_absolute_difference_in_changes_between_members_as_percent_of_their_mean_size": 13.9}, "one-shot HSE06 against r²SCAN+rVV10": {"on_each_member's_sign": {"agree": 5, "disagree": 0}, "on_each_pair's_order": {"agree": 9, "disagree": 0, "too_close_to_tell": 1}, "mean_difference": -0.0084, "mean_absolute_difference_as_percent_of_the_mean_size": 5.8, "mean_absolute_difference_in_changes_between_members_as_percent_of_their_mean_size": 22.4}}}, {"quantity": "the segregation energy from the middle to the second layer, in eV for each atom of the first-named dopant", "methods_and_checks": ["Single points, in VASP unless another code is named, on r²SCAN+rVV10 structures that the learned potential PET-MAD searched, at 0 K with static nuclei. One-shot HSE06 is HSE06's energy and levels on r²SCAN+rVV10's orbitals, without self-consistency. Each member is in the lowest form that was found to keep its phase and its dopants' depth, and their sites in those needn't be alike. r²SCAN+rVV10's segregation energies, against 4 estimated from annealed surfaces (Y in ZrO2 and Al2O3, Ca in MgO and Mg in Al2O3): 143% off on average (our mark is 50%), and 3 are too large in size; 4 of 4 have the right sign. This missed our marks. Their trends across dopants, and the solution energies, are unchecked. A search with twice the effort, from another seed, found a lower form, by over 0.05 eV a cell, in 3 of 35 of the dopants' depths that keep their phase. The largest gain was 1.05 eV a cell, or 70% of their mean solution energy."], "members": [{"member": "monoclinic (P2₁/c), (-111)", "r²SCAN+rVV10": -0.109, "r²SCAN": -0.1, "PBEsol": -0.093, "LDA": -0.114, "one-shot HSE06": -0.098}, {"member": "monoclinic (P2₁/c), (001)", "note": "Its record lists doubts.", "r²SCAN+rVV10": -0.052, "r²SCAN": -0.059, "PBEsol": -0.056, "LDA": -0.037, "one-shot HSE06": -0.081}, {"member": "polar orthorhombic (Pca2₁), (100)", "note": "Its record lists doubts.", "r²SCAN+rVV10": -0.112, "r²SCAN": -0.103, "PBEsol": -0.119, "LDA": -0.124, "one-shot HSE06": -0.12}, {"member": "tetragonal (P4₂/nmc), (101)", "r²SCAN+rVV10": -0.134, "r²SCAN": -0.208, "PBEsol": -0.142, "LDA": 0.002, "one-shot HSE06": -0.289}], "agreement": {"margin": 0.03, "all methods": {"on_each_member's_sign": {"agree": 3, "disagree": 0, "too_close_to_tell": 1}, "on_each_pair's_order": {"agree": 1, "disagree": 3, "too_close_to_tell": 2}}, "r²SCAN against r²SCAN+rVV10": {"on_each_member's_sign": {"agree": 4, "disagree": 0}, "on_each_pair's_order": {"agree": 3, "disagree": 0, "too_close_to_tell": 3}, "mean_difference": -0.0157, "mean_absolute_difference_as_percent_of_the_mean_size": 24.3, "mean_absolute_difference_in_changes_between_members_as_percent_of_their_mean_size": 106.4}, "PBEsol against r²SCAN+rVV10": {"on_each_member's_sign": {"agree": 4, "disagree": 0}, "on_each_pair's_order": {"agree": 3, "disagree": 0, "too_close_to_tell": 3}, "mean_difference": -0.00075, "mean_absolute_difference_as_percent_of_the_mean_size": 8.6, "mean_absolute_difference_in_changes_between_members_as_percent_of_their_mean_size": 30.1}, "LDA against r²SCAN+rVV10": {"on_each_member's_sign": {"agree": 3, "disagree": 0, "too_close_to_tell": 1}, "on_each_pair's_order": {"agree": 2, "disagree": 1, "too_close_to_tell": 3}, "mean_difference": 0.0335, "mean_absolute_difference_as_percent_of_the_mean_size": 41.3, "mean_absolute_difference_in_changes_between_members_as_percent_of_their_mean_size": 186.3}, "one-shot HSE06 against r²SCAN+rVV10": {"on_each_member's_sign": {"agree": 4, "disagree": 0}, "on_each_pair's_order": {"agree": 2, "disagree": 0, "too_close_to_tell": 4}, "mean_difference": -0.0452, "mean_absolute_difference_as_percent_of_the_mean_size": 49.9, "mean_absolute_difference_in_changes_between_members_as_percent_of_their_mean_size": 208.4}}}, {"quantity": "the segregation energy from the second to the top layer, in eV for each atom of the first-named dopant", "methods_and_checks": ["Single points, in VASP unless another code is named, on r²SCAN+rVV10 structures that the learned potential PET-MAD searched, at 0 K with static nuclei. One-shot HSE06 is HSE06's energy and levels on r²SCAN+rVV10's orbitals, without self-consistency. Each member is in the lowest form that was found to keep its phase and its dopants' depth, and their sites in those needn't be alike. r²SCAN+rVV10's segregation energies, against 4 estimated from annealed surfaces (Y in ZrO2 and Al2O3, Ca in MgO and Mg in Al2O3): 143% off on average (our mark is 50%), and 3 are too large in size; 4 of 4 have the right sign. This missed our marks. Their trends across dopants, and the solution energies, are unchecked. A search with twice the effort, from another seed, found a lower form, by over 0.05 eV a cell, in 3 of 35 of the dopants' depths that keep their phase. The largest gain was 1.05 eV a cell, or 70% of their mean solution energy."], "members": [{"member": "monoclinic (P2₁/c), (-111)", "r²SCAN+rVV10": -0.598, "r²SCAN": -0.584, "PBEsol": -0.581, "LDA": -0.54, "one-shot HSE06": -0.593}, {"member": "monoclinic (P2₁/c), (001)", "note": "Its record lists doubts.", "r²SCAN+rVV10": -0.753, "r²SCAN": -0.732, "PBEsol": -0.729, "LDA": -0.741, "one-shot HSE06": -0.758}, {"member": "polar orthorhombic (Pca2₁), (100)", "note": "Its record lists doubts.", "r²SCAN+rVV10": -0.7, "r²SCAN": -0.686, "PBEsol": -0.706, "LDA": -0.731, "one-shot HSE06": -0.756}, {"member": "tetragonal (P4₂/nmc), (101)", "r²SCAN+rVV10": -0.758, "r²SCAN": -0.665, "PBEsol": -0.768, "LDA": -0.921, "one-shot HSE06": -0.665}], "agreement": {"margin": 0.03, "all methods": {"on_each_member's_sign": {"agree": 4, "disagree": 0}, "on_each_pair's_order": {"agree": 3, "disagree": 2, "too_close_to_tell": 1}}, "r²SCAN against r²SCAN+rVV10": {"on_each_member's_sign": {"agree": 4, "disagree": 0}, "on_each_pair's_order": {"agree": 4, "disagree": 0, "too_close_to_tell": 2}, "mean_difference": 0.0355, "mean_absolute_difference_as_percent_of_the_mean_size": 5.1, "mean_absolute_difference_in_changes_between_members_as_percent_of_their_mean_size": 45.8}, "PBEsol against r²SCAN+rVV10": {"on_each_member's_sign": {"agree": 4, "disagree": 0}, "on_each_pair's_order": {"agree": 4, "disagree": 0, "too_close_to_tell": 2}, "mean_difference": 0.00625, "mean_absolute_difference_as_percent_of_the_mean_size": 2.0, "mean_absolute_difference_in_changes_between_members_as_percent_of_their_mean_size": 23.5}, "LDA against r²SCAN+rVV10": {"on_each_member's_sign": {"agree": 4, "disagree": 0}, "on_each_pair's_order": {"agree": 4, "disagree": 0, "too_close_to_tell": 2}, "mean_difference": -0.031, "mean_absolute_difference_as_percent_of_the_mean_size": 9.4, "mean_absolute_difference_in_changes_between_members_as_percent_of_their_mean_size": 132.5}, "one-shot HSE06 against r²SCAN+rVV10": {"on_each_member's_sign": {"agree": 4, "disagree": 0}, "on_each_pair's_order": {"agree": 3, "disagree": 1, "too_close_to_tell": 2}, "mean_difference": 0.00925, "mean_absolute_difference_as_percent_of_the_mean_size": 5.7, "mean_absolute_difference_in_changes_between_members_as_percent_of_their_mean_size": 85.7}}}, {"quantity": "the solution energy in the middle, against free HF, NH3 and H2O at 0 K, in eV for each atom of the first-named dopant", "methods_and_checks": ["Single points, in VASP unless another code is named, on r²SCAN+rVV10 structures that the learned potential PET-MAD searched, at 0 K with static nuclei. One-shot HSE06 is HSE06's energy and levels on r²SCAN+rVV10's orbitals, without self-consistency. Each member is in the lowest form that was found to keep its phase and its dopants' depth, and their sites in those needn't be alike. r²SCAN+rVV10's segregation energies, against 4 estimated from annealed surfaces (Y in ZrO2 and Al2O3, Ca in MgO and Mg in Al2O3): 143% off on average (our mark is 50%), and 3 are too large in size; 4 of 4 have the right sign. This missed our marks. Their trends across dopants, and the solution energies, are unchecked. A search with twice the effort, from another seed, found a lower form, by over 0.05 eV a cell, in 3 of 35 of the dopants' depths that keep their phase. The largest gain was 1.05 eV a cell, or 70% of their mean solution energy."], "members": [{"member": "monoclinic (P2₁/c), (-111)", "r²SCAN+rVV10": 1.665, "r²SCAN": 1.644, "PBEsol": 1.526, "LDA": 1.563, "one-shot HSE06": 1.539}, {"member": "monoclinic (P2₁/c), (001)", "note": "Its record lists doubts.", "r²SCAN+rVV10": 1.829, "r²SCAN": 1.825, "PBEsol": 1.69, "LDA": 1.714, "one-shot HSE06": 1.749}, {"member": "polar orthorhombic (Pca2₁), (001), with 2 × (OH⁻ added on the polarisation's positive face and H⁺ added on its negative one)", "note": "Its record lists doubts. Its top is the polarisation's negative face.", "r²SCAN+rVV10": 1.688, "r²SCAN": 1.647, "PBEsol": 1.551, "LDA": 1.627, "one-shot HSE06": 1.53}, {"member": "polar orthorhombic (Pca2₁), (100)", "note": "Its record lists doubts.", "r²SCAN+rVV10": 1.911, "r²SCAN": 1.901, "PBEsol": 1.762, "LDA": 1.797, "one-shot HSE06": 1.822}, {"member": "tetragonal (P4₂/nmc), (101)", "r²SCAN+rVV10": 1.878, "r²SCAN": 1.85, "PBEsol": 1.725, "LDA": 1.799, "one-shot HSE06": 1.768}], "agreement": {"margin": 0.03, "all methods": {"on_each_member's_sign": {"agree": 5, "disagree": 0}, "on_each_pair's_order": {"agree": 7, "disagree": 0, "too_close_to_tell": 3}}, "r²SCAN against r²SCAN+rVV10": {"on_each_member's_sign": {"agree": 5, "disagree": 0}, "on_each_pair's_order": {"agree": 8, "disagree": 0, "too_close_to_tell": 2}, "mean_difference": -0.0208, "mean_absolute_difference_as_percent_of_the_mean_size": 1.2, "mean_absolute_difference_in_changes_between_members_as_percent_of_their_mean_size": 13.5}, "PBEsol against r²SCAN+rVV10": {"on_each_member's_sign": {"agree": 5, "disagree": 0}, "on_each_pair's_order": {"agree": 9, "disagree": 0, "too_close_to_tell": 1}, "mean_difference": -0.143, "mean_absolute_difference_as_percent_of_the_mean_size": 8.0, "mean_absolute_difference_in_changes_between_members_as_percent_of_their_mean_size": 6.2}, "LDA against r²SCAN+rVV10": {"on_each_member's_sign": {"agree": 5, "disagree": 0}, "on_each_pair's_order": {"agree": 8, "disagree": 0, "too_close_to_tell": 2}, "mean_difference": -0.0942, "mean_absolute_difference_as_percent_of_the_mean_size": 5.3, "mean_absolute_difference_in_changes_between_members_as_percent_of_their_mean_size": 21.0}, "one-shot HSE06 against r²SCAN+rVV10": {"on_each_member's_sign": {"agree": 5, "disagree": 0}, "on_each_pair's_order": {"agree": 8, "disagree": 0, "too_close_to_tell": 2}, "mean_difference": -0.113, "mean_absolute_difference_as_percent_of_the_mean_size": 6.3, "mean_absolute_difference_in_changes_between_members_as_percent_of_their_mean_size": 28.3}}}, {"quantity": "the solution energy in the top layer, against free HF, NH3 and H2O at 0 K, in eV for each atom of the first-named dopant", "methods_and_checks": ["Single points, in VASP unless another code is named, on r²SCAN+rVV10 structures that the learned potential PET-MAD searched, at 0 K with static nuclei. One-shot HSE06 is HSE06's energy and levels on r²SCAN+rVV10's orbitals, without self-consistency. Each member is in the lowest form that was found to keep its phase and its dopants' depth, and their sites in those needn't be alike. r²SCAN+rVV10's segregation energies, against 4 estimated from annealed surfaces (Y in ZrO2 and Al2O3, Ca in MgO and Mg in Al2O3): 143% off on average (our mark is 50%), and 3 are too large in size; 4 of 4 have the right sign. This missed our marks. Their trends across dopants, and the solution energies, are unchecked. A search with twice the effort, from another seed, found a lower form, by over 0.05 eV a cell, in 3 of 35 of the dopants' depths that keep their phase. The largest gain was 1.05 eV a cell, or 70% of their mean solution energy."], "members": [{"member": "monoclinic (P2₁/c), (-111)", "r²SCAN+rVV10": 0.957, "r²SCAN": 0.959, "PBEsol": 0.852, "LDA": 0.909, "one-shot HSE06": 0.848}, {"member": "monoclinic (P2₁/c), (001)", "note": "Its record lists doubts.", "r²SCAN+rVV10": 1.024, "r²SCAN": 1.034, "PBEsol": 0.905, "LDA": 0.936, "one-shot HSE06": 0.91}, {"member": "polar orthorhombic (Pca2₁), (001), with 2 × (OH⁻ added on the polarisation's positive face and H⁺ added on its negative one)", "note": "Its record lists doubts. Its top is the polarisation's negative face.", "r²SCAN+rVV10": 0.108, "r²SCAN": 0.101, "PBEsol": 0.05, "LDA": 0.08, "one-shot HSE06": 0.053}, {"member": "polar orthorhombic (Pca2₁), (100)", "note": "Its record lists doubts.", "r²SCAN+rVV10": 1.099, "r²SCAN": 1.111, "PBEsol": 0.936, "LDA": 0.942, "one-shot HSE06": 0.947}, {"member": "tetragonal (P4₂/nmc), (101)", "r²SCAN+rVV10": 0.987, "r²SCAN": 0.977, "PBEsol": 0.815, "LDA": 0.88, "one-shot HSE06": 0.814}], "agreement": {"margin": 0.03, "all methods": {"on_each_member's_sign": {"agree": 5, "disagree": 0}, "on_each_pair's_order": {"agree": 7, "disagree": 0, "too_close_to_tell": 3}}, "r²SCAN against r²SCAN+rVV10": {"on_each_member's_sign": {"agree": 5, "disagree": 0}, "on_each_pair's_order": {"agree": 9, "disagree": 0, "too_close_to_tell": 1}, "mean_difference": 0.0014, "mean_absolute_difference_as_percent_of_the_mean_size": 1.0, "mean_absolute_difference_in_changes_between_members_as_percent_of_their_mean_size": 3.0}, "PBEsol against r²SCAN+rVV10": {"on_each_member's_sign": {"agree": 5, "disagree": 0}, "on_each_pair's_order": {"agree": 9, "disagree": 0, "too_close_to_tell": 1}, "mean_difference": -0.123, "mean_absolute_difference_as_percent_of_the_mean_size": 14.8, "mean_absolute_difference_in_changes_between_members_as_percent_of_their_mean_size": 14.0}, "LDA against r²SCAN+rVV10": {"on_each_member's_sign": {"agree": 5, "disagree": 0}, "on_each_pair's_order": {"agree": 7, "disagree": 0, "too_close_to_tell": 3}, "mean_difference": -0.0856, "mean_absolute_difference_as_percent_of_the_mean_size": 10.3, "mean_absolute_difference_in_changes_between_members_as_percent_of_their_mean_size": 15.5}, "one-shot HSE06 against r²SCAN+rVV10": {"on_each_member's_sign": {"agree": 5, "disagree": 0}, "on_each_pair's_order": {"agree": 9, "disagree": 0, "too_close_to_tell": 1}, "mean_difference": -0.121, "mean_absolute_difference_as_percent_of_the_mean_size": 14.4, "mean_absolute_difference_in_changes_between_members_as_percent_of_their_mean_size": 13.6}}}, {"quantity": "the change in the top's vacuum level over the bottom's, with the dopants in the top layer, in eV", "methods_and_checks": [{"for": ["monoclinic (P2₁/c), (-111)", "monoclinic (P2₁/c), (001)", "polar orthorhombic (Pca2₁), (100)", "tetragonal (P4₂/nmc), (101)"], "about": "Single points, in VASP unless another code is named, on r²SCAN+rVV10 structures that the learned potential PET-MAD searched, at 0 K with static nuclei. One-shot HSE06 is HSE06's energy and levels on r²SCAN+rVV10's orbitals, without self-consistency. Each member is in the lowest form that was found to keep its phase and its dopants' depth, and their sites in those needn't be alike. It hasn't been checked against measurements. A search with twice the effort, from another seed, found a lower form, by over 0.05 eV a cell, in 3 of 35 of the dopants' depths that keep their phase. The largest gain was 1.05 eV a cell, or 70% of their mean solution energy. A doped film often has several nearly tied forms, and which is lowest can change the vacuum's step by 1 eV, or as much as its whole size."}, {"for": ["polar orthorhombic (Pca2₁), (001), with 2 × (OH⁻ added on the polarisation's positive face and H⁺ added on its negative one)"], "about": "Single points, in VASP unless another code is named, on r²SCAN+rVV10 structures that the learned potential PET-MAD searched, at 0 K with static nuclei. One-shot HSE06 is HSE06's energy and levels on r²SCAN+rVV10's orbitals, without self-consistency. Each member is in the lowest form that was found to keep its phase and its dopants' depth, and their sites in those needn't be alike. It hasn't been checked against measurements. A search with twice the effort, from another seed, found a lower form, by over 0.05 eV a cell, in 3 of 35 of the dopants' depths that keep their phase. The largest gain was 1.05 eV a cell, or 70% of their mean solution energy. With hydrogen on the faces, the levels depend on which of several nearly tied arrangements is lowest. In 33 of our first 94 watered films with several forms, those within 0.1 eV of each other differed by over 0.5 eV in the vacuum's step, and by up to 1.9 eV, or 30% of an ionisation energy. A doped film often has several nearly tied forms, and which is lowest can change the vacuum's step by 1 eV, or as much as its whole size."}], "members": [{"member": "monoclinic (P2₁/c), (-111)", "r²SCAN+rVV10": -0.31, "r²SCAN": -0.3, "PBEsol": -0.28, "LDA": -0.27}, {"member": "monoclinic (P2₁/c), (001)", "note": "Its record lists doubts. "}, {"member": "polar orthorhombic (Pca2₁), (001), with 2 × (OH⁻ added on the polarisation's positive face and H⁺ added on its negative one)", "note": "Its record lists doubts. Its top is the polarisation's negative face.", "r²SCAN+rVV10": 0.88, "r²SCAN": 0.88, "PBEsol": 0.87, "LDA": 0.89}, {"member": "polar orthorhombic (Pca2₁), (100)", "note": "Its record lists doubts.", "r²SCAN+rVV10": -0.41, "r²SCAN": -0.41, "PBEsol": -0.38, "LDA": -0.38}, {"member": "tetragonal (P4₂/nmc), (101)", "r²SCAN+rVV10": -0.25, "r²SCAN": -0.24, "PBEsol": -0.22, "LDA": -0.21}]}]}